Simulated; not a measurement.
{"formula": "TiMnCo", "space_group": "Imma", "property": "magnetic moments under pressure", "method": {"name": "r²SCAN, from cells of slightly less and more volume with the shape and atoms relaxed, at 0 K", "program": "dft", "known_error": "In our tests of r²SCAN on three strongly magnetic metals, the net moment's fall with pressure was within 12% of the measured one in two of them, but three times too small in YFe₂, and in 29 crystals whose d ln m/d ln V was 1 or more, another meta-GGA found no magnetic order in half, and typically differed by a factor of two in the rest."}, "notes": ["r²SCAN can give V, Cr or Mn moments that are too large, or that the real metal lacks, and may then make it far too soft. In one test, on ten metals in which a third or more of the atoms were of those elements and had at least 1 μB, three bulk moduli were 24 to 43% below the measured ones, and the rest within 18%.", "The remaining notes are on the crystal's structure and ground state.", "r²SCAN puts the magnetic metals Cr, Fe and Co too low in energy beside many of their compounds, so one that has been made can seem unstable, most of all where that element is among its competing phases.", "r²SCAN can give a metal moments that are too large, or that the real one lacks, and can choose the wrong order."], "structure": {"cell": {"a": 5.088, "b": 4.806, "c": 6.641}, "sites": [["Ti", "4e", 0, 0.25, 0.6335], ["Mn", "4c", 0.25, 0.25, 0.25], ["Co", "4a", 0, 0, 0]], "relaxed_in": "r²SCAN", "starting_structure": "a calculated one from the Alexandria database"}, "values": {"log_moment_slope_with_log_volume": 1.33, "hydrostatic_bulk_modulus_GPa": 128}, "ground_state": {"method": "r²SCAN", "program": "dft", "energy_above_hull_meV_per_atom": 53, "magnetic_order": "ferrimagnetic"}, "notes_on_the_results": {"notes": ["With 2% less and more volume (steps of 0.02 in ln V), and the shape and atoms relaxed, in the same magnetic order, the pressure changes by +2.64 and −2.48 GPa, which is a bulk modulus of 128 GPa. Each 1% of volume changes a by 0.43%, b by 0.28% and c by 0.30%.", "The integral of the spin density's size, which is 2.10 μB per atom, changes by −2.78% when squeezed and by +2.55% when stretched, so d ln m/d ln V is 1.33. The net moment changes by −0.036 and +0.031 μB per formula unit."]}, "run_times": {"this_property": ["r²SCAN relaxation in a fixed cell, 6 runs (6 atoms, 10×10×10 k-mesh, spin-polarised): from 14 s (2 steps) to 36 s (3 steps) on 16 vCPUs (Intel Xeon), summing to 2.4 min."]}}